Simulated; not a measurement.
{"formula": "CaMgSi2O6", "space_group": "C2/c", "property": "point defect", "of": {"defect": "Si vacancy"}, "method": {"name": "r²SCAN supercell at one k-point, searched from several starting structures in PBEsol, corrected for its size, and set against HSE06's band edges", "program": "VASP 6.6.1, with our DFT code for the band edges and the permittivity, and pydefect 0.10.1 for the correction"}, "notes": ["Charges from +4 to −4 were calculated, in a supercell of 60 atoms whose images lie 9.6 Å apart. There, at one mean-value k-point, away from Γ, VASP relaxed 69 defect structures with PBEsol, and then, with r²SCAN, the best at each charge that the defect held. A relaxation stops, often at its first step in the second functional, once it is predicted to gain under 4 meV more in the first or 8 meV in the second, and that gain is counted. One that runs out of steps may have up to 50 meV left. The size correction (after Kumagai and Oba) uses a static permittivity of 6.0 to 7.0 by axis.", "Only the nearest neighbours are listed, so longer bonds may be left out.", "The remaining notes are on the crystal's structure and ground state.", "The gap in r²SCAN is typically 20 to 30% too narrow, by our tests."], "caution": "Some of these results are doubtful; see the notes after them.", "values": {"stable_charges": null, "transition_levels": null, "formation_energy_with_fermi_level_at_valence_band_top_eV": null, "formation_energy_with_fermi_level_in_mid_gap_eV": null}, "structure": {"cell": {"a": 10.012, "b": 9.699, "c": 5.505, "beta": 110.84}, "sites": [["Ca", "4e", 0, 0.107, 0.25], ["Mg", "4e", 0, 0.7601, 0.25], ["Si", "8f", 0.1996, 0.417, 0.1987], ["O", "8f", 0.1143, 0.2751, 0.1114], ["O", "8f", 0.1272, 0.096, 0.6861], ["O", "8f", 0.1547, 0.4882, 0.4315]], "relaxed_in": "r²SCAN", "starting_structure": "a calculated one from the Materials Project"}, "ground_state": {"method": "r²SCAN", "program": "our DFT code", "energy_above_hull_meV_per_atom": 80, "magnetic_order": "none"}, "notes_on_the_results": {"notes": ["The band edges are HSE06's, by our DFT code, 6.5 eV apart. Aligned by the mean electrostatic potential, HSE06's valence-band top lies 0.84 eV below r²SCAN's, and its conduction-band bottom 0.30 eV above r²SCAN's, whose gap is 5.36 eV with the supercell's settings. Unless it is said below, a deep level stays put while those edges move, so its depth changes by that edge's shift.", "The defect's levels aren't settled, since at a charge of +4, +3, −1, −2, −3 and −4 the whole cell rearranged. Started from the same rearrangement, the perfect supercell gains nothing that matters in PBEsol, so the rearrangement is the defect's own, and reaches too far for this cell.", "The study goes on without counting those runs of the defect, so none of the numbers below is settled. That leaves no calculated state at a charge of +4, +3, −3 and −4, though one there may be stable. It may lie far lower, so any formation energy below may be far too high, and any charge beyond those that were calculated is a guess. As the Fermi level rises through the gap, the defect's charge goes from +2 to +1, then 0, then −2. (+2/+1) lies 0.25 eV above the valence-band top and 6.25 eV below the conduction-band bottom. (+1/0) lies 2.07 eV above the valence-band top and 4.44 eV below the conduction-band bottom. (0/−2) lies 3.73 eV above the valence-band top and 2.78 eV below the conduction-band bottom. It takes more than one electron at once, but there the charge −1 lies 0.00 eV higher, so near that a negative U isn't shown.", "At a charge of −2, one Mg atom nearby moves 1.3 Å towards the site, and then has 4 O at 1.94 to 2.22 Å, and two O have formed a bond of 1.50 Å. At a charge of 0, one O atom nearby moves 1.9 Å, into the empty site, and then has 2 O at 1.40 to 1.54 Å, while one other O atom moves 1.2 Å away from the site. At a charge of +1, with one unpaired electron and 87% of the atoms' spin on two O, one O atom nearby moves 1.8 Å, into the empty site, and then has 2 O at 1.31 to 1.47 Å, while one other O atom moves 1.1 Å away from the site. At a charge of +2, one O atom nearby moves 1.8 Å, into the empty site, and then has 2 O at 1.39 to 1.50 Å, while one other O atom moves 1.4 Å, and 4 atoms have between them formed 3 O–O bonds of 1.39 to 1.52 Å.", "Formation energy, not settled: 5.11 eV with the Fermi level in mid-gap (2.79 eV at the valence-band top and −0.45 eV at the conduction-band bottom), under the conditions of growth that favour the defect most, with a chemical potential, counted from the element at 0 K, of −7.05 eV for Si, in equilibrium with O₂ gas at 1000 K and 1 bar, solid CaSiO₃ from the Materials Project, solid Ca₃Mg₅Si₈O₂₄ from the Materials Project and solid Mg₂SiO₄ from the Materials Project. Under the conditions that favour it least, it costs 7.05 eV more. Where the energy is below zero, the defect would form until it had moved the Fermi level. These energies put the crystal 65 meV per atom above its competing phases of other formulas, so it is taken as level with them, which narrows the chemical potentials' range or fixes them.", "At a charge of −2 the defect can capture a hole from the valence-band top, which frees 3.72 eV. Its luminescence isn't settled, since its levels aren't, so these numbers are only for information. The atoms then rearrange, by 13.5 amu^½ Å in mass-weighted distance, and give 1.64 eV to phonons, so the emission peaks at 2.09 eV. Of that relaxation, 0.34 eV is the correction for the cell's size, mostly for the ions' polarisation beyond it. The motion and its forces are only those within the cell. An atom moves by 1.5 Å or more, so that distance is too long if a like site lies nearer. By the forces that set off that motion, the phonons' mean energy is 32 meV, and so the Huang–Rhys factor is 50. That makes the band 0.54 eV wide at half its height in the cold, and 0.73 eV at 300 K. The two states' parabolas cross 0.67 eV up, which is the classical barrier to capture without light. Any error in HSE06's gap passes into these energies. This capture is at the level (−1/−2), 3.72 eV above the valence-band top and 2.78 eV below the conduction-band bottom. That isn't among the levels above, since the state at a charge of −1 misses being stable by 0.00 eV where it comes nearest. In that state, with one unpaired electron and 90% of the atoms' spin on two O, one O atom nearby moves 1.6 Å, and then has 1 O at 1.43 Å, while one other O atom moves 1.3 Å away from the site.", "At a charge of +4, +2, +1, 0, −1, −2, −3 and −4 at least one starting structure didn't settle, or rearranged the whole cell, and is left out. At a charge of −2 or above, the vacancy's holes can bond the anions around it in many ways. So further starting structures brought those anions together, or moved one towards the empty site. The most promising new structures, if any, were also relaxed in r²SCAN, and count where it finds them clearly lower. A still lower one isn't ruled out. That near the valence-band top, and at so high a charge, (+2/+1) may not lie in the gap at all, given the error of the correction for the cell's size.", "These further numbers aren't settled. States at a charge of +4, +3, −1, −2, −3 and −4 aren't counted, since the whole cell rearranged. If they are counted, then by r²SCAN's own states, at +4, +3, +2, +1, 0, −1, −2, −3 and −4, (+3/+1) lies 0.31 eV above the valence-band top, (0/−1) lies 2.30 eV above the valence-band top, (−1/−2) lies 2.80 eV below the conduction-band bottom, (−2/−4) lies 2.04 eV below the conduction-band bottom, the uncounted state at a charge of +4 misses being stable by 0.86 eV and the uncounted state at a charge of −3 misses being stable by 0.63 eV. The formation energy in mid-gap is then 4.16 eV, under the conditions of growth that favour the defect most.", "The remaining notes are on the crystal's structure and ground state.", "The crystal lies 80 meV per atom above another structure of this formula, a measured one (COD 1000007) in space group C2/c too but with its atoms arranged differently."], "on_the_method": {"known_error": "This sort of defect wasn't checked systematically, but donors' levels deeper than 0.1 eV were 0.4 eV from measured ones on average, and anion vacancies' 0.6 eV; formation energies were 0.5 eV off for Schottky and Frenkel pairs, nearly all in halides, and a like calculation of neutral oxygen vacancies was 0.8 eV off."}}, "run_times": {"this_property": ["Our DFT code, r²SCAN single point (20 atoms, 36 k-points): 12 s on 4 vCPUs (AMD EPYC).", "Our DFT code, HSE06 single point with band energies (20 atoms, 24 k-points, bands at 1 k-point): 49 s on 16 vCPUs (AMD EPYC).", "Our DFT code, r²SCAN single point with band energies (20 atoms, 75 k-points, bands at 4 k-points): 17 s on 4 vCPUs (AMD EPYC).", "Our DFT code, r²SCAN DFPT Γ-point phonons, permittivity and Born charges with their ground state (20 atoms, 36 k-points, further k-points of its own for the field's response): 26 s on 16 vCPUs (AMD EPYC).", "pydefect, finite-size charge corrections, 68 runs: 1 to 3 s each on 4 vCPUs, summing to 2.5 min.", "Its runs, timed or not, include those on the perfect crystal, and any on an element, but not those behind its hull of competing phases."]}}